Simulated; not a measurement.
{"formula": "ScPdAu", "space_group": "I4mm", "property": "Bader charges", "method": {"name": "r²SCAN, with Bader's analysis of the density", "program": "our DFT code", "known_error": "In our tests on over 100 crystals, our DFT code's and VASP's mean charges of an element differed by 0.01 e in the median, and by about 0.3 e at most, in perchlorates, where our DFT code's match a calculation with all the electrons."}, "notes": ["A Bader charge is not an oxidation state: in a salt it's usually smaller, and in an alloy it also counts how the atoms share the space.", "Our own script averages the atoms' charges, and gives any maximum of the density on a bond between two like atoms of a non-metal or metalloid to those atoms.", "Electrons between the atoms, as in an electride, count as an atom's unless the density has a maximum there.", "The values leave out spin–orbit coupling."], "values": {"mean_charges_e": {"Sc": 1.67, "Pd": -0.75, "Au": -0.92}, "mean_basin_volumes_Å3": {"Sc": 10.3, "Pd": 19.9, "Au": 22.5}}, "structure": {"cell": {"a": 3.465, "c": 8.779}, "sites": [["Sc", "2a", 0, 0, 0], ["Pd", "2a", 0, 0, 0.3436], ["Au", "2a", 0, 0, 0.6679]], "relaxed_in": "r²SCAN", "starting_structure": "a calculated one from the Alexandria database"}, "ground_state": {"method": "r²SCAN", "program": "our DFT code", "energy_above_hull_meV_per_atom": 21, "magnetic_order": "none"}, "run_times": {"this_property": ["Our DFT code, r²SCAN single point with Bader charges (3 atoms, 4,000 k-points): 16 s on 4 vCPUs (AMD EPYC)."]}}